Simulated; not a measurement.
{"formula": "Au3AsS3", "space_group": "R3c", "property": "dielectric response", "method": {"name": "r²SCAN perturbation theory, at 0 K", "program": "dft", "known_error": "In our tests against measurements, in r²SCAN, electronic permittivities over 5, in transition metals' compounds, were typically 16% too high (12 crystals), and static ones under 20 in those compounds were 13% off (10, mostly measured at room temperature)."}, "notes": ["The indices and the reflectance, at normal incidence, hold well below the gap and above the vibrations, and the polarisability is by Clausius and Mossotti's relation. A single permittivity is a mean over directions, and the single index and the reflectance follow from the mean electronic permittivity. The principal indices are listed lowest first, and the birefringence is their spread.", "Tensors have x along a and y in the plane of a and b, and a Born tensor is that of the atom at its site's listed position, with a row for each direction of the field.", "The listed frequencies are harmonic, at Γ and transverse, with each degenerate set given once. Stability away from Γ wasn't calculated.", "The static permittivity is for a cell that keeps its shape, so it leaves out any part from a piezoelectric strain.", "The values leave out spin–orbit coupling.", "The remaining notes are on the crystal's structure and ground state.", "The gap in r²SCAN is typically 20 to 30% too narrow, by our tests."], "caution": "Some of these results are doubtful; see the notes after them.", "values": {"static_permittivity": 9.33, "electronic_permittivity": 8.58, "ionic_permittivity": 0.75, "refractive_index": 2.93, "principal_refractive_indices": [2.888, 2.95, 2.95], "birefringence": 0.062, "reflectance_below_the_gap": 0.241, "electronic_polarisability_Å3_per_formula_unit": 26.6, "static_permittivity_tensor": [[9.66, 0, 0], [0, 9.66, 0], [0, 0, 8.67]], "electronic_permittivity_tensor": [[8.7, 0, 0], [0, 8.7, 0], [0, 0, 8.34]], "born_charges_e": [{"site": "Au", "mean": 0.19, "tensor": [[0.14, -0.07, 0.32], [-0.08, 0.14, 0.15], [0.41, 0.23, 0.29]]}, {"site": "As", "mean": 1.98, "tensor": [[2.42, -0.27, 0], [0.27, 2.42, 0], [0, 0, 1.1]]}, {"site": "S", "mean": -0.85, "tensor": [[-1.33, -0.4, 0.66], [-0.22, -0.56, 0.05], [0.33, 0.1, -0.65]]}], "infrared_active_frequencies_cm-1": [32, 46, 50, 56, 64, 68, 71, 123, 129, 136, 243, 265, 274, 327, 329, 346, 354, 358, 368], "permittivity_that_each_adds": [0.0, 0.01, 0.0, 0.0, 0.05, 0.06, 0.01, 0.15, 0.01, 0.0, 0.01, 0.04, 0.05, 0.22, 0.0, 0.09, 0.01, 0.01, 0.04], "other_optical_frequencies_cm-1": [40, 42, 64, 144, 253, 356, 372], "highest_polar_longitudinal_frequency_cm-1": 371}, "structure": {"cell": {"a": 10.879, "c": 9.099}, "sites": [["Au", "18b", 0.0421, 0.4485, 0], ["As", "6a", 0, 0, 0.1219], ["S", "18b", 0.2104, 0.0899, 0.4914]], "relaxed_in": "r²SCAN", "starting_structure": "a guess, made by putting other elements into another crystal's structure, and relaxing or resizing it with learned potentials"}, "ground_state": {"method": "r²SCAN", "program": "dft", "energy_above_hull_meV_per_atom": 25, "magnetic_order": "none"}, "notes_on_the_results": {"notes": ["The k-mesh may be coarse for the vibrations. It wasn't refined further, since a small error in their forces would change the static permittivity by under 4%.", "Of the 0.75 that the ions add to the mean permittivity, 0.22 comes from the vibration at 327 cm⁻¹ (kinetic energy 84% S), 0.15 from that at 123 cm⁻¹ (58% As, 21% S and 21% Au) and 0.09 from that at 346 cm⁻¹ (95% S). The polar vibrations' mean frequency, weighted by what each adds and taken over inverse squares, is 133 cm⁻¹. That leaves out those under 64 cm⁻¹, which together add only 0.02.", "The lowest optical vibration's kinetic energy is 86% Au, and the highest one's 82% S and 14% As.", "The remaining notes are on the crystal's structure and ground state.", "Learned potentials relaxed some other structures of this formula and put them higher, and DFT didn't calculate them, so one may still be lower."]}, "run_times": {"this_property": ["r²SCAN DFPT Γ-point phonons, permittivity and Born charges with their ground state (14 atoms, 54 k-points, further k-points of its own for the field's response): 2.0 min on 16 vCPUs (Intel Xeon)."]}}